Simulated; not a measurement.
{"series": "The electrons' wind on dissolved Re in conductors for wiring", "what_changes": "the conductor, and the jump where it has several", "about": "These values are gathered from the members' own records, and the series may have further members that aren't given here. A pair of members is compared in the methods that have both. The methods disagree on it if two put it in opposite orders, each by more than any stated margin, and it's otherwise too close to tell if one is within that margin. Signs are counted likewise. A percentage is null where the mean size is within the margin. Agreement between methods doesn't show that they're right.", "quantities": [{"quantity": "the wind's coefficient K, in µΩ·cm, for a current along the jump", "methods_and_checks": ["By our own script, with one relaxation time, on Hamiltonians from plane-wave PAW DFT, for a named jump into a vacancy in the bulk. K is the current's work over the whole jump, divided by the jump's length, the charge e and the current density. It's negative where the atom is pushed along the electrons' flow, towards the anode, and K over the metal's resistivity is the wind's part of this jump's effective charge Z*. The field's direct force isn't in it. An element's measured Z* combines all the jumps that carry it through the crystal, and a solute's also has the flow of vacancies around it. This method missed its lab check. Against 14 firmly measured effective charges times resistivities, nearly all in noble or simple metals, the main method had the wrong sign in 1 (sodium, whose cold cell distorted), and erred by a factor of 1.7 on average, with a wrong sign counted as tenfold. Against 14 less certain ones it had the wrong sign in 4, and the factor was 3.3. In transition metals its sign was wrong in 3 of 4. Most measurements include the direct force, and laboratories differ severalfold. We found none for Ru, Mo, Rh, Ir, W or a compound."], "members": [{"member": "Re's jump of 2.53 Å along [0 0.5 0.5] in Cu", "note": "The search found moments, which the wind's runs have, but the path was relaxed without them.", "r²SCAN": -831.0, "PBEsol": -1065.0, "RPBE": -983.0}, {"member": "Re's jump of 2.64 Å along [0.33 0.67 0.5] in Ru", "note": "With its copies this jump leads through the whole crystal. For a current along c, r²SCAN gives 200. For a current across c, r²SCAN gives 159. K's real sign may be the opposite, since this method often had the wrong sign against the few, uncertain measurements in transition metals.", "r²SCAN": 185.0, "PBEsol": 172.0, "RPBE": 183.0, "LAK": 203.0}, {"member": "Re's jump of 2.69 Å along [0 0.5 0.5] in Rh", "note": "K's real sign may be the opposite, since this method often had the wrong sign against the few, uncertain measurements in transition metals. The search found moments, which the wind's runs have, but the path was relaxed without them.", "r²SCAN": 130.0, "PBEsol": 130.0, "RPBE": 134.0}, {"member": "Re's jump of 2.70 Å along [1 1 0] in Ru", "note": "With its copies this jump leads only within layers. K's real sign may be the opposite, since this method often had the wrong sign against the few, uncertain measurements in transition metals.", "r²SCAN": 184.0, "PBEsol": 177.0, "RPBE": 185.0, "LAK": 194.0}, {"member": "Re's jump of 2.72 Å along [0 0.5 0.5] in Ir", "note": "K's real sign may be the opposite, since this method often had the wrong sign against the few, uncertain measurements in transition metals. The search found moments, which the wind's runs have, but the path was relaxed without them.", "r²SCAN": 161.0, "PBEsol": 163.0, "RPBE": 168.0}, {"member": "Re's jump of 2.73 Å along [0.5 0.5 0.5] in Mo", "note": "K's real sign may be the opposite, since this method often had the wrong sign against the few, uncertain measurements in transition metals. Our script's resistivity of the defect at rest is 35% above that of the program's own solver, so its models or its single relaxation time may not suit this case.", "r²SCAN": 52.0, "PBEsol": 46.0, "RPBE": 51.0, "LAK": 58.0}, {"member": "Re's jump of 2.86 Å along [0.5 0.5 0.5] in Ta", "note": "K's real sign may be the opposite, since this method often had the wrong sign against the few, uncertain measurements in transition metals.", "r²SCAN": 104.0, "PBEsol": 104.0, "RPBE": 104.0, "LAK": 71.0}, {"member": "Re's jump of 2.74 Å along [0.5 0.5 0.5] in W", "note": "K's real sign may be the opposite, since this method often had the wrong sign against the few, uncertain measurements in transition metals.", "r²SCAN": -39.0, "PBEsol": -1.0, "RPBE": -22.0, "LAK": -92.0}, {"member": "Re's jump of 2.83 Å along [0 0.5 0.5] in Al", "note": "Even the cell's outer half moves by 0.06 Å (rms), so the strain fills the cell. ", "r²SCAN": -1528.0, "PBEsol": -1514.0, "RPBE": -1542.0, "LAK": -1564.0}, {"member": "Re's jump of 2.86 Å along [0.5 0.5 0.5] in Nb", "note": "K's real sign may be the opposite, since this method often had the wrong sign against the few, uncertain measurements in transition metals.", "r²SCAN": 105.0, "PBEsol": 95.0, "RPBE": 105.0, "LAK": 118.0}, {"member": "Re's jump of 2.58 Å along [0.5 0.5 0.5] in V"}, {"member": "Re's jump of 2.77 Å along [0 0.5 0.5] in Pd"}, {"member": "Re's jump of 2.79 Å along [0 0.5 0.5] in Pt"}, {"member": "Re's jump of 2.90 Å along [0 0.5 0.5] in Ag", "note": "The band itself, on fewer k-points, had its top at 1.25 eV. The functionals differ widely here. A magnetic defect's scattering depends on how near each puts its spin-split levels to the Fermi level, so the first one's value is no surer than the others'. The search found moments, which the wind's runs have, but the path was relaxed without them.", "r²SCAN": -505.0, "PBEsol": -809.0, "RPBE": -589.0}, {"member": "Re's jump of 2.92 Å along [0 0.5 0.5] in Au", "note": "The band itself, on fewer k-points, had its top at 1.49 eV. The functionals differ widely here. A magnetic defect's scattering depends on how near each puts its spin-split levels to the Fermi level, so the first one's value is no surer than the others'. The search found moments, which the wind's runs have, but the path was relaxed without them. Even the cell's outer half moves by 0.07 Å (rms), so the strain fills the cell. ", "r²SCAN": -299.0, "PBEsol": -538.0, "RPBE": -387.0}]}]}